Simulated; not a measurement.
{"formula": "LaAu2", "space_group": "P6/mmm", "property": "Bader charges", "method": {"name": "r²SCAN, with Bader's analysis of the density", "program": "our DFT code", "known_error": "In our tests on over 100 crystals, our DFT code's and VASP's mean charges of an element differed by 0.01 e in the median, and by about 0.3 e at most, in perchlorates, where our DFT code's match a calculation with all the electrons."}, "notes": ["A Bader charge is not an oxidation state: in a salt it's usually smaller, and in an alloy it also counts how the atoms share the space.", "Our own script averages the atoms' charges, and gives any maximum of the density on a bond between two like atoms of a non-metal or metalloid to those atoms.", "Electrons between the atoms, as in an electride, count as an atom's unless the density has a maximum there.", "The values leave out spin–orbit coupling."], "structure": {"cell": {"a": 4.757, "c": 3.721}, "sites": [["La", "1a", 0, 0, 0], ["Au", "2d", "1/3", "2/3", 0.5]], "relaxed_in": "r²SCAN", "starting_structure": "a calculated one from the Materials Project"}, "values": {"mean_charges_e": {"La": 1.67, "Au": -0.84}, "mean_basin_volumes_Å3": {"La": 21.7, "Au": 25.6}}, "ground_state": {"method": "r²SCAN", "program": "our DFT code", "energy_above_hull_meV_per_atom": 0, "magnetic_order": "none"}, "notes_on_the_results": {"notes": ["The remaining notes are on the crystal's structure and ground state.", "The crystal's relaxation began in space group Imma with 6 atoms in the primitive cell, and ended within 0.03 Å of the higher symmetry of space group P6/mmm."]}, "run_times": {"this_property": ["Our DFT code, r²SCAN single point with Bader charges (3 atoms, 3,528 k-points): 14 s on 4 vCPUs (Intel Xeon)."]}}